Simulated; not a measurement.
{"formula": "Zr3ZnC", "space_group": "Cmcm", "property": "plasma frequency and Fermi velocity", "method": {"name": "r²SCAN", "program": "The DFT code and BoltzTraP2 26.3.1", "known_error": "In our tests on 28 metals, its plasma frequencies missed the measured ones by 13% in the median and were mostly too high, most of all in the magnets Fe and FeSn, at 1.7 and 2.6 times the measured."}, "notes": ["BoltzTraP2 interpolated the bands from 220 irreducible k-points. The sums over the Fermi surface are at 300 K, without spin–orbit coupling. The plasma frequency is Drude's, unscreened. All electrons are taken to have one mean free path λ, which isn't calculated. Correlations that make electrons heavier are left out."], "structure": {"cell": {"a": 3.385, "b": 11.599, "c": 9.041}, "sites": [["Zr", "4c", 0, 0.0505, 0.25], ["Zr", "8f", 0, 0.3725, 0.0496], ["Zn", "4c", 0, 0.7465, 0.25], ["C", "4a", 0, 0, 0]], "relaxed_in": "r²SCAN", "starting_structure": "a calculated one, made by putting other elements into a structure from the Materials Project or the Crystallography Open Database and relaxing it with the learned potential PET-OMat"}, "values": {"plasma_frequency_eV": 3.1, "rms_fermi_velocity_1e5_m_per_s": 3.23, "resistivity_times_mean_free_path_1e-16_ohm_m2": 18.1, "lowest_plasma_frequency_eV": 2.13, "highest_plasma_frequency_eV": 4.36, "resistivity_times_mean_free_path_along_best_axis_1e-16_ohm_m2": 10.4, "resistivity_times_mean_free_path_along_worst_axis_1e-16_ohm_m2": 31.2}, "ground_state": {"method": "r²SCAN", "program": "dft", "energy_above_hull_meV_per_atom": 0, "magnetic_order": "none"}, "notes_on_the_results": {"notes": ["The plasma frequency is 4.36 eV along a, 2.31 along c and 2.13 along b, with a root mean square of 3.10. On their own k-mesh, these sums have 0.63 states per eV and atom at the Fermi level.", "The resistivity times λ is 10.4 × 10⁻¹⁶ Ω m² along a, 26.7 along c and 31.2 along b, with a harmonic mean of 18.1."]}, "run_times": {"this_property": ["r²SCAN single point with band energies, 3 runs (10 atoms, 288 k-points): from 13 s (bands at 88 k-points) to 23 s (bands at 320 k-points) on 16 vCPUs (AMD EPYC), summing to 53 s.", "BoltzTraP2, band interpolation and Boltzmann transport, 2 runs (10 atoms): 4 s (7 bands, 88 irreducible k-points) and 5 s (8 bands, 220 irreducible k-points) on 4 vCPUs (AMD EPYC).", "Together these used 15 vCPU-minutes."]}}